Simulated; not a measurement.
{"formula": "Nb3Au2", "space_group": "I4/mmm", "property": "Mössbauer parameters", "of": {"nucleus": "197Au"}, "method": {"name": "r²SCAN", "program": "dft", "known_error": "Those of linear gold(I) were 11 to 38% too small, and those of square-planar gold(III) up to 1.9 mm/s off, most of all where the measured one is near zero."}, "notes": ["Spin–orbit coupling is left out, which can move the gradients at and beside Au. In our tests it moved some heavy elements' by next to nothing, and Bi's in Bi₂Se₃ by over half.", "The line was fitted to shifts from −1.47 to +2.45 mm/s, so one outside that range may be further off.", "The remaining notes are on the crystal's structure and ground state.", "A crystal with this formula and space group has been made, but this one began from another, predicted structure, and needn't have the same arrangement of atoms."], "values": {"sites": {"Au": {"isomer_shift_mm_per_s": null, "quadrupole_splitting_mm_per_s": -2.13, "Vzz_1e21_V_per_m2": -20.1, "asymmetry": 0, "Vzz_axis": "along c"}}}, "structure": {"cell": {"a": 2.826, "c": 21.951}, "sites": [["Nb", "2a", 0, 0, 0], ["Nb", "4e", 0, 0, 0.1979], ["Au", "4e", 0, 0, 0.402]], "relaxed_in": "r²SCAN", "starting_structure": "a calculated one from the Alexandria database"}, "ground_state": {"method": "r²SCAN", "program": "dft", "energy_above_hull_meV_per_atom": 57, "magnetic_order": "none"}, "notes_on_the_results": {"notes": ["The parameters are for atoms at rest. Velocities are for the γ ray of 77.3 keV. The splitting has the sign of eQVzz, for the ground level's tabulated quadrupole moment Q of +547 mb (Stone, IAEA, INDC(NDS)-0833, 2021).", "At Au the isomer shift comes out as +3.50 mm/s.", "By Löwdin's projections in the DFT code, Au's d orbitals hold 9.55 electrons, and dxy + dx²−y² − (dxz + dyz)/2 − dz² is +0.04, with z along the axis of Vzz. These counts move charge from anions to cations, so they compare only between sites with like neighbours, and to about 0.03 electron. A positive imbalance makes Vzz more positive, but uneven p orbitals, which aren't counted, often outweigh it.", "The isomer shift is against a source in Pt, from the density at the nucleus by a straight line that is fitted to the measured shifts of 12 sites. It misses those by nearly a fifth of their range, so the shift isn't given as a value.", "The remaining notes are on the crystal's structure and ground state.", "The crystal lies 57 meV per atom above another structure of this formula, a measured one (COD 1510447) in space group I4/mmm too but with its atoms arranged differently."]}, "run_times": {"this_property": ["r²SCAN single point with electric field gradients (5 atoms, 4,608 k-points): 32 s on 4 vCPUs (Intel Xeon).", "r²SCAN single point with electric field gradients on a coarser k-mesh as a check (5 atoms, 2,048 k-points): 11 s on 4 vCPUs (Intel Xeon).", "r²SCAN single point (5 atoms, 1,323 k-points): 17 s on 4 vCPUs (AMD EPYC).", "Together these used 4.0 vCPU-minutes."]}}